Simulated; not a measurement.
{"formula": "TiIrAl3", "space_group": "Pm-3m", "property": "magnetic ground state among collinear orders", "method": {"name": "r²SCAN", "program": "dft", "known_error": "On metals with no moment on V to Ni or in an f shell in our tests, it told rightly whether a magnet has a net moment or is an antiferromagnet in 4 of 7, gave moments to 7 of 18 that have no magnetic order, and made weak magnets' moments several times too large. Its competing phases and elements may have used any of our builds. Put on one zero, their energies agreed within 0.13 meV per atom in nine of ten, but about one magnetic run in fifty ended in another state."}, "notes": ["The moments are spins alone, and a site's is that within a sphere whose radius is about 0.4 of its atom's shortest bond.", "A label such as Al2 counts that element's sites, in the structure's order.", "The values with spin–orbit coupling rest on a further run, with no atom moved and the spins started along c. All the others leave it out.", "r²SCAN can give a metal moments that are too large, or that the real one lacks, and can choose the wrong order."], "caution": "Some of these results are doubtful; see the notes after them.", "structure": {"cell": {"a": 6.13}, "sites": [["Ti", "3c", 0, 0.5, 0.5], ["Ir", "3d", 0.5, 0, 0], ["Al", "1b", 0.5, 0.5, 0.5], ["Al", "8g", 0.223, 0.223, 0.223]], "relaxed_in": "r²SCAN", "starting_structure": "a calculated one from the Alexandria database"}, "values": {"magnetic_order": "antiferromagnetic", "kind_of_order_is_decided_in_this_method": true, "net_moment_μB_per_formula_unit": 0.0, "site_moments_μB": {"Ti": [1.11, -1.11], "Al2": 0.0}, "with_spin_orbit": {"sizes_of_spin_moments_μB": {"Ti": 1.1}}, "without_it_on_the_same_k_points": {"sizes_of_spin_moments_μB": {"Ti": 1.11}}, "list_of_orders": [{"order": "the ground state's order (spins opposed in half of the Ti–Ti pairs at 4.33 Å and all at 6.13 Å)", "energy_meV_per_magnetic_atom": -33}, {"order": "spins opposed in 2/3 of the Ti–Ti pairs at 4.33 Å and 1/3 at 6.13 Å", "energy_meV_per_magnetic_atom": -18.0}, {"order": "spins opposed in 2/3 of the Ti–Ti pairs at 4.33 Å and none at 6.13 Å", "energy_meV_per_magnetic_atom": -15.9}, {"order": "parallel spins", "energy_meV_per_magnetic_atom": 0}]}, "ground_state": {"method": "r²SCAN", "program": "dft", "energy_above_hull_meV_per_atom": 82}, "notes_on_the_results": {"notes": ["By their coarse meshes of k-points, the list's energies can be several meV off.", "Spins are opposed in half of the Ti–Ti pairs at 4.33 Å and in all at 6.13 Å. The spins form alternating (111) layers, 3.5 Å apart.", "This is the lowest state found from five collinear starts. The list's distances and energies, per Ti, are from rougher runs with fewer k-points, on the structure to which parallel spins first relaxed. With the two compared states relaxed and with the full k-points, this state lies 34 meV per Ti below parallel spins. The list leaves out the state without moments, which lies at +74.", "Parallel spins gain 6.9 meV per Ti by a distortion that changes the crystal's symmetry, to which an opposed order led, and the comparison allows for that.", "In its magnetic order, a distortion strains the crystal by up to 0.6% and shifts atoms by up to 0.06 Å, which is averaged out in the structure that is given."]}}